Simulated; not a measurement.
{"property": "capture of carriers at a defect's level", "host": "α-Al₂O₃", "formula": "Al2O3", "space_group": "R-3c", "defect": "Cl on a site of O next to Zr on a site of Al", "symbol": "Cl_O–Zr_Al", "level": "(+1/0)", "series": ["Capture at the levels of Cl_O–Zr_Al in α-Al₂O₃", "Capture at the (+1/0) level of Cl_O in α-Al₂O₃, alone and with a neighbouring defect", "Capture at the (+1/0) level of Zr_Al in α-Al₂O₃, alone and with a neighbouring defect"], "method": "Every value is calculated by DFT, and not measured, in our plane-wave PAW DFT code. Each is under its method's name: the screened hybrid HSE06; DD-r²SCAN, which is r²SCAN with a share of 1/ε∞ = 0.322 of unscreened exact exchange; the middle-range hybrid HISS; or plain r²SCAN, whose gap is too narrow. The cell has 190 sites, on r²SCAN's lattice, with one mean-value k-point and smooth cutoffs centred on 510 eV (HSE06 and HISS) and 540 eV (DD-r²SCAN and r²SCAN). Each charge's start came from a search of many sites, shapes and spins in r²SCAN and HSE06, on an earlier build. HSE06 relaxed those starts. To find two states that a downhill path joins, one charge's structure is then given the other charge and relaxed. Each method relaxed both states at those spins, and followed each along the line through the minima, with closed shells kept unpolarised. Lower electronic states were searched for at both minima's structures, and not at the other points. The points take a looser SCF tolerance than the default, which moved a test's energy by under 0.2 meV. Where the carrier leaves its orbital on the defect, the difference of the two curves is extended as a straight line. Levels have Kumagai and Oba's correction (Phys. Rev. B 89, 195205), and count from that method's own band edges. The ions beyond the cell are added, as a second vibration that a point charge displaces, to the relaxation energies, Huang–Rhys factors, light, barriers and cross-sections. Cross-sections follow Alkauskas, Yan and Van de Walle (Phys. Rev. B 90, 075202), on each method's anharmonic curves. All take HSE06's electron–phonon coupling with the bands within 26 meV of the edge, uncorrected for the cell's charge, and a point charge's Sommerfeld factor at HSE06's harmonic mean mass. That analysis is by our own code. There is no spin–orbit coupling, dispersion term, vibrational entropy or narrowing of the gap by vibrations.", "lab_check": {"result": "This kind missed most of the marks that were set before it was compared with measurements. Only its levels passed. The figures are HSE06's, mostly for Si, Ge and GaN, and no gate oxide or silicon nitride was checked.", "levels": "Passed in HSE06 and DD-r²SCAN, and missed in the other two. 55 of 57 were found, and missed by 0.13 eV on average (10% of the gap), and by up to 0.67. DD-r²SCAN's missed by 0.13, HISS's by 0.18 and r²SCAN's by 0.28. Differences within a host missed by 0.14 eV, which is 90% of their mean size, though those over 0.2 eV had the right sign in 93% of pairs. The only three in oxides (Ga₂O₃ and ZnO) were all about 0.4 eV too shallow (34 to 71% of their depth). HSE06's gaps of GaN and AlN are 8% too narrow, and the other hybrids' 5 to 16% too wide. Oxides' gaps may be further off.", "relaxation_energies": "Missed. 20 were too large by 0.17 eV on average (53% of the measured mean), as an offset and not a factor, and the other hybrids' were larger still. In GaN about 0.07 eV of that comes from how the measured ones are defined. Changes within a host were good to 28%, and those over 0.1 eV had the right sign in 96% of pairs. Ten phonon energies were 37% too low, largely as they leave out the ions beyond the cell.", "light": "Missed. All 16 energies were too low, by 0.45 eV on average (17%; DD-r²SCAN's missed by 12% and HISS's by 11%) and by up to 1.3 in ZnO, though changes over 0.2 eV within a host all had the right sign. Ten widths in GaN were within 11% on average, but their order was unreliable.", "cross_sections": "Missed badly. 30 of 44 got a value. The 16 that release under three times their relaxation energy were off by a median factor of 10, and by up to 10⁵. The other 14 were off by a median factor of about 6,000, and by up to 10¹⁰ or more, nearly all too low, as were all 7 at attractive centres.", "barriers": "Missed. The cross-sections' own had a value for only 11, which missed by 0.02 eV on average, or as much as their size. Of the 16 classical barriers on the curves, 8 were under 0.1 eV, and the rest were 0.12 to 2.3 eV. So a high barrier or a small cross-section here doesn't show that the real capture is slow."}, "known_error": "A random sample, of 69 levels of 25 defects, was repeated in HSE06 in a cell about twice as large, at one k-point. In gaps over 2 eV the levels moved by 0.3% of the gap on average, the relaxation energies by 1.5% of their mean and the barriers by 5% of theirs. In narrower gaps those were 1.3%, 7% and 27%, the last mostly in a few cases. Cross-sections typically moved under twofold, but at worst by over 10⁵ (in Ge). By the later, fuller set of those repeats, about one in nine distances between the minima, and one in seven Huang–Rhys factors, moved by 10% or more. Searching 26 crossings in all coordinates changed their barriers by about 20% of their mean, and lowered 5 by over 0.1 eV. In a small cell, VASP's HSE06 repeated 172 sums of the two relaxation energies to 0.3% of their mean in the wider gaps, and to 0.5% in the narrower. In one more it ended in another electronic state, and was 55% higher. A barrier that rests on an extended curve is rough. Searching 61 defects again, with three times the random moves, found a lower state at 7 of their 183 stable charges (4%).", "definitions": "Q is the mass-weighted distance along the straight line from the higher charge's minimum (x = 0) to the lower's (x = 1). A charge's relaxation energy is its energy at the other's structure above its own minimum. Its phonon energy is from the cell's curvature along Q about that minimum, and its Huang–Rhys factor counts the phonons in its relaxation. A barrier on the curves is the least classical energy at which the two states meet, with the carrier at its band's edge. Tunnelling or a crossing off the line can make a real activation energy far lower, and a repulsive centre's field adds to it. Marcus's is (released − λ)²/4λ, for the mean relaxation energy λ, where the two are within twofold. A capture is inverted if it releases more than the final charge's relaxation energy. Light's energies are vertical ones, between the level and that band's edge. They're given where they lie in the gap and both charges keep the carrier on the defect, and don't show that it glows. A width is at half height, for a Gaussian. It takes one vibration along the line for all those in the cell, and so is narrower than they would give wherever soft and stiff ones both take part. A cross-section is for direct capture by many phonons alone, into one final structure, and is the coefficient over √(3kT/m), with the density-of-states mass. It leaves out capture through excited or hydrogen-like states, other vibrations, Auger capture and light, so a real one can be far larger. The carrier is taken to be in its band, though many oxides trap holes by themselves. A host's atom between the sites, with an empty site beside it, has sometimes just swung aside by about 1 Å, with its bonds whole. A small v is a vacancy.", "notes_with_values_in_HSE06_unless_they_name_another_method": ["Some of these results are doubtful; see the notes after them."], "band_gap_eV": {"HSE06": 8.11, "DD-r²SCAN": 10.15, "HISS": 9.45, "r²SCAN": 7.15}, "level_above_valence_band_eV": {"HSE06": 6.62, "DD-r²SCAN": 7.68, "HISS": 7.33, "r²SCAN": 5.83}, "distance_between_the_minima_u½Å": {"HSE06": 1.38, "DD-r²SCAN": 1.27, "HISS": 1.31, "r²SCAN": 1.31}, "longest_move_of_an_atom_Å": {"HSE06": 0.09, "DD-r²SCAN": 0.09, "HISS": 0.09, "r²SCAN": 0.09}, "part_of_each_relaxation_energy_from_ions_beyond_the_cell_eV": 0.39, "states": [{"charge": 1, "net_spin_μB": 1, "structure_in_HSE06": "One Zr lies 0.32 Å from a 6-fold site of Al, with 5 O at 2.01 to 2.28 Å and 1 Cl at 2.39 Å. One Cl lies on a 4-fold site of O, with 3 Al at 2.13 to 2.27 Å, 1 Zr at 2.39 Å and 6 O at 2.64 to 2.74 Å. Those two atoms are 2.39 Å apart.", "relaxation_energy_eV": {"HSE06": 1.05, "DD-r²SCAN": 1.1, "HISS": 1.09, "r²SCAN": 1.04}, "phonon_energy_meV": {"HSE06": 55, "DD-r²SCAN": 62, "HISS": 60, "r²SCAN": 57}, "Huang_Rhys_factor": {"HSE06": 16.0, "DD-r²SCAN": 15.0, "HISS": 15.0, "r²SCAN": 15.0}}, {"charge": 0, "net_spin_μB": 2, "structure_in_HSE06": "One Zr lies on a 6-fold site of Al, with 5 O at 2.11 to 2.31 Å and 1 Cl at 2.35 Å. One Cl lies on a 4-fold site of O, with 3 Al at 2.11 to 2.26 Å, 1 Zr at 2.35 Å and 4 O at 2.62 to 2.72 Å. Those two atoms are 2.35 Å apart.", "relaxation_energy_eV": {"HSE06": 1.09, "DD-r²SCAN": 1.14, "HISS": 1.14, "r²SCAN": 1.07}, "phonon_energy_meV": {"HSE06": 56, "DD-r²SCAN": 62, "HISS": 60, "r²SCAN": 58}, "Huang_Rhys_factor": {"HSE06": 16.0, "DD-r²SCAN": 16.0, "HISS": 16.0, "r²SCAN": 15.0}}], "electron_capture": {"reaction": "Cl_O–Zr_Al(+1) + e⁻ → Cl_O–Zr_Al(0)", "centre": "attractive", "energy_released_eV": {"HSE06": 1.49, "DD-r²SCAN": 2.47, "HISS": 2.12, "r²SCAN": 1.32}, "barrier_rests_on_an_extended_curve_in": "DD-r²SCAN and r²SCAN", "barrier_on_the_curves_eV": {"HSE06": 0.04, "r²SCAN": 0.01}, "Marcus's_barrier_eV": {"HSE06": 0.04, "DD-r²SCAN": 0.41, "HISS": 0.22, "r²SCAN": 0.02}, "emitted_light_eV": {"HSE06": 0.4, "DD-r²SCAN": 1.33, "HISS": 0.98, "r²SCAN": 0.25}, "its_width_at_0_K_eV": {"DD-r²SCAN": 0.7, "HISS": 0.7}, "absorbed_light_that_frees_the_carrier_eV": {"HSE06": 2.54, "DD-r²SCAN": 3.57, "HISS": 3.21, "r²SCAN": 2.36}, "direct_multiphonon_cross_section_at_300_K_cm²": {"HSE06": 1.1e-14, "DD-r²SCAN": 2.9e-17, "HISS": 4.7e-16, "r²SCAN": 1.5e-14}, "its_range_among_the_hybrids_in_decades": 2.6, "in_HSE06": {"coupling_eV_per_u½Å": 0.032, "coupling_taken_at": "Cl_O–Zr_Al(0)", "Sommerfeld_factor_at_300_K": 10.0, "coefficient_at_300_K_cm³_per_s": 2.1e-07, "cross_section_cm²": {"150 K": 2.1e-14, "450 K": 8.2e-15}, "its_activation_energy_near_300_K_eV": -0.02}}, "hole_capture": {"reaction": "Cl_O–Zr_Al(0) + h⁺ → Cl_O–Zr_Al(+1)", "centre": "neutral", "energy_released_eV": {"HSE06": 6.62, "DD-r²SCAN": 7.68, "HISS": 7.33, "r²SCAN": 5.83}, "barrier_rests_on_an_extended_curve_in": "HSE06, DD-r²SCAN, HISS and r²SCAN", "barrier_on_the_curves_eV": {"HSE06": "over 2.5", "DD-r²SCAN": "over 2.5", "HISS": "over 2.5", "r²SCAN": "over 2.5"}, "Marcus's_barrier_eV": {"HSE06": "over 2.5", "DD-r²SCAN": "over 2.5", "HISS": "over 2.5", "r²SCAN": "over 2.5"}, "emitted_light_eV": {"HSE06": 5.57, "DD-r²SCAN": 6.58, "HISS": 6.23, "r²SCAN": 4.79}, "its_width_at_0_K_eV": {"HSE06": 0.64, "DD-r²SCAN": 0.67, "HISS": 0.67, "r²SCAN": 0.65}, "absorbed_light_that_frees_the_carrier_eV": {"HSE06": 7.72, "DD-r²SCAN": 8.82, "HISS": 8.46, "r²SCAN": 6.9}, "doubts_on_the_cross_section": "In HSE06 the capture releases over three times its relaxation energy, where one vibration gives far too little, and other routes usually take over.", "direct_multiphonon_cross_section_at_300_K_cm²": {"HSE06": "under 1e-24", "DD-r²SCAN": "under 1e-24", "HISS": "under 1e-24", "r²SCAN": "under 1e-24"}, "in_HSE06": {"coupling_eV_per_u½Å": 0.017, "coupling_taken_at": "Cl_O–Zr_Al(+1)", "Sommerfeld_factor_at_300_K": 1.0}}, "agreement_between_methods": {"the_level_lies": {"in the gap's upper half": "HSE06, DD-r²SCAN, HISS and r²SCAN"}, "the_lower_barrier_on_the_curves_is": {"the electron's": "HSE06, DD-r²SCAN, HISS and r²SCAN"}, "the_electron's_capture_is": {"inverted": "HSE06, DD-r²SCAN, HISS and r²SCAN"}, "the_hole's_capture_is": {"inverted": "HSE06, DD-r²SCAN, HISS and r²SCAN"}, "range_of_λ_among_the_hybrids_as_percent_of_its_mean": 4}, "atoms_in_HSE06": {"orbital_that_takes_the_carrier": "By Löwdin's projections at x = 0.5 and one k-point, which can make like atoms differ, it has 81% on Zr1 (mostly d), and 0% on the half of the atoms that is furthest from the defect.", "bonds_and_near_distances_that_change_most_Å_from_+1_to_0": ["O2–Zr1 2.015 → 2.112", "O1–Zr1 2.009 → 2.105", "O6–Zr1 2.996 → 3.092", "O7–Al6 2.084 → 2.000", "O2–Al5 1.875 → 1.822", "Al4–O1 1.840 → 1.788"], "columns": "atom | place at x = 0, in Å from the defect's middle | move to x = 1, in Å | moments at x = 0 and 1, in μB | Bader charges likewise", "nearest_atoms": ["Zr1 | 0.46 0.72 -0.83 | -0.06 -0.03 0.07 | 0.67 1.25 | 2.17 1.68", "Cl1 | -0.46 -0.72 0.83 | 0.00 -0.03 0.03 | 0.05 0.14 | -0.90 -0.99", "O1 | 1.17 -1.04 -1.49 | 0.04 -0.06 -0.03 | 0.01 0.06 | -1.62 -1.69", "O2 | 1.40 2.41 -1.42 | 0.04 -0.01 -0.04 | 0.05 0.08 | -1.64 -1.70", "O3 | -1.53 0.85 -1.43 | -0.05 0.02 0.00 | 0.04 0.05 | -1.65 -1.68", "Al1 | -2.37 -0.67 1.78 | 0.00 0.00 0.00 | 0.01 0.02 | 2.57 2.57", "Al2 | 0.45 -2.36 -0.24 | 0.01 0.04 -0.03 | 0.01 0.03 | 2.58 2.58", "O4 | 1.86 0.82 0.86 | 0.00 -0.01 0.04 | 0.03 0.03 | -1.65 -1.67", "Al3 | 0.36 0.86 2.23 | -0.01 0.01 -0.02 | 0.01 0.02 | 2.58 2.58", "O5 | -0.42 2.00 0.83 | -0.02 0.06 0.06 | 0.00 0.03 | -1.66 -1.68", "O6 | 3.40 0.84 -1.38 | 0.03 0.00 -0.01 | 0.01 0.01 | -1.72 -1.73", "O7 | 1.94 0.63 -3.48 | 0.05 -0.01 -0.08 | 0.00 0.02 | -1.72 -1.73", "Al4 | 2.79 -0.69 -2.29 | -0.02 0.02 0.01 | 0.01 0.02 | 2.59 2.59", "Al5 | 2.73 2.17 -2.72 | -0.01 -0.02 -0.01 | 0.01 0.02 | 2.59 2.59", "Al6 | 2.70 -0.67 -4.91 | 0.00 0.01 0.00 | 0.00 0.00 | 2.59 2.59"]}, "curves_in_HSE06": {"columns": "x | Q in u½Å | the cell's energy in eV above its own minimum, of Cl_O–Zr_Al(+1) | of Cl_O–Zr_Al(0). Brackets mark a point that the curve leaves out, as one charge's electrons are changing their state there or before it, and a dash one that wasn't obtained.", "points": ["-1.93 | -2.66 | 2.601 | –", "-1.42 | -1.96 | 1.402 | –", "-0.93 | -1.29 | 0.603 | (2.223)", "-0.46 | -0.63 | 0.143 | 1.449", "0.00 | 0.00 | 0.000 | 0.697", "0.25 | 0.35 | 0.042 | 0.394", "0.50 | 0.69 | 0.168 | 0.175", "0.75 | 1.04 | 0.374 | 0.044", "1.00 | 1.38 | 0.656 | 0.000", "1.45 | 2.00 | 1.339 | 0.140", "1.92 | 2.66 | (2.332) | 0.599", "2.42 | 3.33 | (3.641) | 1.398", "2.93 | 4.05 | – | 2.598"]}, "host_crystal": {"primitive_cell_Å": ["-4.7596 0.0000 0.0000", "2.3798 -4.1219 0.0000", "-2.3798 1.3740 4.3321"], "supercell_matrix": [[-2, -3, -1], [0, 2, -1], [3, 0, -1]], "nearest_image_Å": 12.7, "means_over_directions_in_r²SCAN": {"optical_permittivity": 3.1, "static_permittivity": 10.1, "mean_longitudinal_optical_phonon_meV": 108}, "masses_of_one_band_and_valley_in_HSE06": {"electron": {"density_of_states": 0.38, "harmonic_mean": 0.38}, "hole": {"density_of_states": 2.1, "harmonic_mean": 0.9}}}, "notes_on_the_results": {"notes_with_values_in_HSE06_unless_they_name_another_method": ["In the search for starts Cl_O–Zr_Al(0) had another spin within 0.1 eV, so its spin is undecided."]}, "run_times": ["HSE06 relaxation and search for lower electronic states in our DFT code, 3 runs (190 atoms): 28 to 44 s each on one H100.", "HSE06 in our DFT code: both charges' relaxations, the points of both curves, and the searches for lower electronic states (190 atoms): 282 s on one H100.", "HSE06 relaxation of the perfect supercell, and band edges in the primitive cell, in our DFT code (190 atoms): 22 s on one H200.", "HSE06 electron–phonon couplings with the band edges in our DFT code (190 atoms): 174 s on one H100.", "DD-r²SCAN in our DFT code: both charges' relaxations, the points of both curves, and the searches for lower electronic states (190 atoms): 351 s on one H100.", "DD-r²SCAN relaxation of the perfect supercell, and band edges in the primitive cell, in our DFT code (190 atoms): 14 s on one H200.", "HISS in our DFT code: both charges' relaxations, the points of both curves, and the searches for lower electronic states (190 atoms): 362 s on one H100.", "HISS relaxation of the perfect supercell, and band edges in the primitive cell, in our DFT code (190 atoms): 28 s on one H200.", "r²SCAN in our DFT code: both charges' relaxations, the points of both curves, and the searches for lower electronic states (190 atoms): 1,001 s on 32 vCPUs (AMD EPYC 9755).", "r²SCAN relaxation of the perfect supercell, and band edges in the primitive cell, in our DFT code (190 atoms): 12 s on 32 vCPUs (AMD EPYC)."]}